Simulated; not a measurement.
{"formula": "MnN2O2", "space_group": "P2_1/m", "property": "band gap and magnetic moments under pressure", "method": {"name": "r²SCAN+rVV10, from cells of slightly less and more volume with the shape and atoms relaxed, at 0 K", "program": "dft", "known_error": "In our tests of r²SCAN on nine mostly stiff crystals without moments, the gap's dE/d ln V was on average 1.0 eV from the measured one and its dE/dP 7 meV per GPa, though a soft crystal's error per GPa can be many times that, and those tests say nothing of a magnet's slopes."}, "notes": ["Its molecules, chains or layers are only weakly bound to one another, so the modulus, and any slope per GPa, is rough.", "The remaining notes are on the crystal's structure and ground state.", "Without a U, the gap in r²SCAN+rVV10 of a compound with moments on an open d shell can be several times too narrow.", "r²SCAN+rVV10 can choose the wrong magnetic order, or give one to a crystal that really has none."], "caution": "Some of these results are doubtful; see the notes after them.", "structure": {"cell": {"a": 4.908, "b": 2.889, "c": 10.897, "beta": 91.15}, "sites": [["Mn", "2e", 0.2502, 0.25, 0.0006], ["N", "2e", 0.2474, 0.25, 0.4358], ["N", "2e", 0.2506, 0.25, 0.3356], ["O", "2e", 0.5895, 0.25, 0.0864], ["O", "2e", 0.913, 0.25, 0.9133]], "relaxed_in": "r²SCAN+rVV10", "starting_structure": "a calculated one from the Alexandria database"}, "values": {"gap_slope_with_pressure_meV_per_GPa": -12.2, "gap_slope_with_log_volume_eV": 0.09, "least_direct_gap_slope_with_log_volume_eV": 0.16, "log_moment_slope_with_log_volume": 0.02, "hydrostatic_bulk_modulus_GPa": 7.7}, "ground_state": {"method": "r²SCAN+rVV10", "program": "dft", "energy_above_hull_meV_per_atom": 96, "band_gap_eV": 2.41, "magnetic_order": "antiferromagnetic", "kind_of_order_is_decided_in_this_method": false}, "notes_on_the_results": {"notes": ["With 2% less and more volume (steps of 0.02 in ln V), and the shape and atoms relaxed, in the same magnetic order, the pressure changes by +0.16 and −0.14 GPa, which is a bulk modulus of 7.7 GPa. Each 1% of volume changes a by 0.01%, b by 0.03% and c by 0.96%, and the angles too.", "The r²SCAN+rVV10 gap changes by −2 meV when squeezed and by +2 meV when stretched, so dE/d ln V is 0.09 eV and dE/dP is −12.2 meV per GPa.", "The least direct gap changes by −3 meV when squeezed and by +3 meV when stretched, so its dE/d ln V is 0.16 eV and its dE/dP is −20.9 meV per GPa.", "The integral of the spin density's size, which is 0.62 μB per atom, changes by −0.04% when squeezed and by +0.04% when stretched, so d ln m/d ln V is 0.02.", "A slope of under 1 eV in the volume is within the method's error, so even its sign is unsure.", "The remaining notes are on the crystal's structure and ground state.", "The crystal's relaxation began in space group C2/m with 5 atoms in the primitive cell, and didn't keep that symmetry.", "The magnetic order is undecided, since the lowest states are too close to rank with confidence.", "The gap depends on the order: in r²SCAN+rVV10 and on the same k-points, another state, with a net moment of 3.0 μB per formula unit, has a gap that is 0.35 eV narrower."]}, "run_times": {"this_property": ["r²SCAN+rVV10 relaxation in a fixed cell, 9 runs (20 atoms, 120 k-points, spin-polarised): from 12 s (1 step) to 36 s (6 steps) on 16 vCPUs (AMD EPYC), summing to 3.5 min.", "r²SCAN+rVV10 single point with band energies, 3 runs (20 atoms, 120 k-points, spin-polarised): from 12 s (bands at 37 k-points) to 17 s (bands at 44 k-points) on 16 vCPUs (AMD EPYC), summing to 43 s.", "Together these used 67 vCPU-minutes."]}}